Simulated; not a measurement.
{"material": "amorphous Ti₀.₅Y₀.₅O₁.₀₇N₀.₄₆ on Ge", "family": "amorphous insulators on silicon, germanium and other cubic channels", "design": {"channel": "Ge", "host": "Y", "guest": "Ti", "share": 0.5, "nitrogen": 0.3}, "what": "band alignment of amorphous Ti₀.₅Y₀.₅O₁.₀₇N₀.₄₆ and Ge(001), as the mean of 10 stacks", "method": "A stack is periodic, with two abrupt interfaces on Ge(001), and has no native oxide, interlayer, hydrogen or fixed charge. The insulator has just enough extra anions to take the electrons of the faces' cut bonds. The insulator was melted and quenched between the faces by the learned potential PET-MAD, with every mass set to 25 u, under restraints that keep the channel whole, its back bonds free of anions, the anions apart and the film unpolarised. Then r²SCAN relaxed it for up to about eight steps at one k-point, with the channel's inner planes held, and lined up the two sides by the potentials at their atoms. The insulator's edges are medians over 6 cells of the glass alone, which PET-MAD quenched and r²SCAN relaxed. They are from PBE0 with 1/ε∞ of exact exchange, in one snapshot of PET-MAD's zero-point and 300 K vibrations. The channel's edges are HSE06's at r²SCAN's lattice, with the valence edge raised as spin–orbit coupling raises r²SCAN's. The code is our DFT code, but for the channel's lattice and spin–orbit shift and the glass's ε∞, which are VASP's. The optical permittivity is from r²SCAN in VASP.", "check_against_measurements": {"summary": "This method failed its check, against internal photoemission from one group on 12 channels and photoemission from seven groups on silicon. Between channels, a change in the insulator's conduction edge over the channel's valence edge was 0.68 eV off (root mean square), where 0.5 was allowed and predicting no change gives 0.70. A change of insulator was 0.69 eV off for electrons, against 0.64, and 0.87 for holes, against 0.92. Without silica, both were about twice as far off as predicting no change. Against internal photoemission, the conduction edges of insulators other than silica lay 0.5 eV too low on silicon, on average, and 0.5 eV too high on germanium. Barriers for holes were 0.7 eV too high on average, and Al₂O₃'s and HfO₂'s on silicon 0.9 to 2.3 eV too high. Nine of the alloy channels weren't compared, SiGe among them. The channel's gap, which the barrier for electrons subtracts, is unchecked, as are the density, the permittivity and the bonds.", "properties": {}}, "caveats": ["The potential feels no long-range field, and it sets where the ions near the interface end up, and so the interface's dipole. Melting eight pairs again in r²SCAN moved their mean barriers by up to 0.7 eV, and the standard errors leave that out.", "A stack has a gap if r²SCAN gives it over 0.3 eV at its one k-point. The others are averaged in, and the mean is unsound if they are the majority.", "By our own rule, a cell is partly crystallised if its cations' strongest Bragg peak is over half a perfect crystal's. Glassy ones have 0.15 to 0.4 of it, and some lie between.", "The hybrid's gaps of these glasses can miss those of real films by about 2 eV either way. Silica's is 9.9 eV against a measured 8.9 (Afanas'ev and Stesmans, 2000)."], "percent_of_stacks_with_a_gap": 70.0, "channel_gap_ev": 0.618, "values": {"electron_barrier_ev": 1.512, "hole_barrier_ev": 1.881, "insulator_gap_ev": 4.011, "density_g_cm3": 4.408, "optical_permittivity": 5.058}, "standard_errors_of_sampling": {"electron_barrier_ev": 0.177, "hole_barrier_ev": 0.161, "insulator_gap_ev": 0.137, "density_g_cm3": 0.043, "optical_permittivity": 0.068}, "standard_deviation_between_stacks_ev": 0.432, "with_the_glass_edges_from": {"r2scan": {"electron_barrier_ev": 0.95, "hole_barrier_ev": 1.251}, "hse06": {"electron_barrier_ev": 1.365, "hole_barrier_ev": 1.766}, "dielectric_dependent_pbe0_at_rest": {"electron_barrier_ev": 1.537, "hole_barrier_ev": 1.909}}, "partly_crystallised_but_counted_with_the_rest": {"stacks": "0 of 10", "cells_of_the_glass": "0 of 6"}, "definitions": "The barrier for holes is the channel's valence edge less the insulator's, and that for electrons is the insulator's conduction edge less the channel's. By our own rule, the glass's valence edge passes over one filled level for every 20 anions, which in oxides usually puts it 0.2 to 0.7 eV under the highest, and with nitrogen can put it further. Its conduction edge passes over up to as many empty levels that are spread over fewer than ten atoms.", "run_times": ["r²SCAN and HSE06 on the channel's crystal in our DFT code (8 atoms): 44 s on 16 vCPUs (Intel Xeon).", "melt, quench and vibrations of the glass with PET-MAD, 6 runs (106 atoms): 1,132 to 1,298 s each on 4 vCPUs (Intel Xeon).", "r²SCAN relaxation of the glass in our DFT code, 6 runs (106 atoms): 189 to 820 s each on 16 vCPUs (AMD EPYC, Intel Xeon).", "levels of the glass in our DFT code, once with HSE06 and twice with dielectric-dependent PBE0, 6 runs (106 atoms): 307 to 588 s each on 16 vCPUs (AMD EPYC, Intel Xeon).", "melt and quench of the insulator on the channel with PET-MAD, 10 runs (233 atoms): 724 to 2,183 s each on 16 vCPUs (AMD EPYC, Intel Xeon).", "r²SCAN relaxation of the stack in our DFT code, 10 runs (233 atoms): 303 to 699 s each on 16 vCPUs (AMD EPYC, Intel Xeon)."]}